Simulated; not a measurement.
{"material": "amorphous Co₈₁Hf₁₀Ta₉", "nominal_atomic_percent": {"Co": 81.0, "Hf": 10.0, "Ta": 9.0}, "how_its_cells_were_made": "The learned potential PET-OMat-S 1.0 cooled 4 melts of about 100 atoms (starting temperature 1800 to 2300 K) at 15 to 18 K/ps, with its pressure corrected to DFT's, to 45% of their starting temperature, and then to 300 K in a few ps. VASP, in r²SCAN at one k-point, with collinear spin from a ferromagnetic start, then relaxed each glass's atoms and volume at 0 K. So fast a quench leaves more disorder than a real glass has, and the composition may really crystallise or unmix.", "cell": "Number 1 of 4. One cell's values scatter about the glass's.", "atoms_in_the_cell": {"Co": 81, "Hf": 10, "Ta": 9}, "structure": {"method": "A learned potential's quench, relaxed in r²SCAN by VASP.", "cubic_cell_side_angstrom": 10.756, "positions_angstrom": {"Co": [[0.44, 3.39, 4.65], [0.7, 8.05, 5.98], [0.23, 1.74, 6.75], [9.68, 6.61, 7.03], [9.89, 0.83, 9.21], [8.03, 10.58, 5.06], [5.92, 4.81, 6.11], [2.32, 8.76, 2.16], [2.63, 1.92, 7.54], [8.98, 6.04, 3.07], [2.03, 3.45, 0.55], [3.33, 4.4, 4.65], [5.72, 0.15, 4.19], [6.97, 2.81, 7.73], [3.08, 7.82, 6.7], [4.47, 9.35, 5.59], [9.8, 5.82, 0.34], [1.93, 6.12, 5.2], [7.09, 7.29, 3.22], [6.61, 2.52, 10.13], [7.18, 0.13, 0.49], [4.42, 2.45, 4.01], [3.92, 9.86, 8.09], [10.37, 3.58, 0.03], [4.32, 0.94, 6.02], [8.16, 1.58, 2.77], [7.85, 8.35, 7.19], [2.45, 2.2, 5.29], [5.02, 0.69, 10.27], [0.74, 1.4, 0.18], [10.6, 7.46, 9.53], [3.24, 1.48, 1.34], [1.52, 7.28, 0.51], [9.5, 0.07, 1.01], [6.57, 8.58, 5.05], [7.68, 6.25, 5.46], [6.89, 8.29, 0.92], [2.12, 2.73, 2.97], [3.66, 5.38, 0.24], [1.25, 6.51, 7.76], [8.56, 9.4, 9.91], [6.03, 4.46, 0.73], [4.26, 3.32, 6.6], [7.66, 6.13, 1.12], [2.84, 1.69, 9.76], [4.39, 3.08, 10.62], [1.63, 8.75, 8.5], [7.97, 4.47, 10.02], [10.35, 5.67, 5.0], [4.08, 3.88, 2.12], [10.26, 10.41, 5.61], [1.28, 0.3, 8.68], [7.84, 5.12, 7.57], [1.28, 5.29, 10.02], [8.72, 1.18, 6.95], [0.83, 9.4, 3.9], [4.86, 8.51, 3.19], [3.6, 5.59, 6.93], [9.34, 3.78, 6.34], [8.42, 3.93, 1.66], [0.8, 2.81, 8.94], [8.86, 3.84, 3.95], [7.59, 0.75, 9.05], [2.75, 8.25, 4.44], [10.14, 5.05, 8.69], [4.95, 1.76, 8.26], [8.69, 2.05, 0.28], [10.47, 2.18, 2.33], [4.73, 6.68, 4.85], [9.12, 2.95, 8.6], [0.64, 7.17, 3.41], [4.95, 10.11, 1.52], [0.23, 9.65, 10.39], [1.09, 0.02, 1.98], [2.9, 4.04, 8.9], [5.77, 6.61, 10.25], [5.44, 6.39, 1.87], [0.85, 1.03, 4.18], [9.49, 1.77, 4.76], [4.15, 7.92, 0.8], [9.71, 10.55, 3.27]], "Hf": [[0.38, 4.77, 2.34], [6.23, 4.73, 3.51], [2.0, 10.35, 6.26], [9.75, 8.17, 1.51], [6.84, 2.28, 5.22], [3.08, 6.24, 2.7], [5.83, 1.85, 1.95], [5.42, 4.69, 8.73], [2.83, 9.96, 10.63], [6.37, 10.48, 7.07]], "Ta": [[5.78, 9.09, 9.71], [10.0, 9.37, 7.79], [5.64, 7.35, 7.21], [3.41, 7.09, 9.18], [9.22, 8.19, 4.75], [8.1, 7.01, 9.3], [7.35, 9.78, 2.75], [3.31, 0.12, 3.45], [1.3, 4.19, 6.82]]}}, "density": {"method": "The volume that VASP's r²SCAN gave after the learned potential's quench.", "known_error": "Against 31 measured amorphous metals it was 3% high on average, and its root-mean-square error in a change was 9%.", "g_per_cm3": 10.9}}